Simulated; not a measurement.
{"material": "Imm2 Cu₂SnTe₃(010) on I4₁/amd Mo₂N(101)", "family": "joints between two conductors", "design": {"substrate": "Mo2N", "film": "Cu2SnTe3", "fit": 1}, "method": "One abrupt interface between two stoichiometric slabs in vacuum, at 0 K, with the film strained to the substrate. Indices are on the axes of each space group's standard setting. Each crystal was relaxed beforehand in r²SCAN+rVV10 in VASP. The learned potential PET-MAD ranked its faces and endings, and with D3 chose the arrangement, and but for magnetic metals and some other magnets set the film's thinning and inner displacements and each slab's far face, which DFT holds as they are. r²SCAN+rVV10 in our DFT code (PAW, 480 eV, dipole correction) relaxed up to 6 Å on each side of the interface, and the same atoms of each slab alone, for up to three pairs of endings. The values are those of the pair with the highest work of separation less the cost of its two cuts, which is the potential's less what the bare slabs gain in DFT. That pair's bare substrate is then looked up in a table, made once beforehand, of the slabs that this library's calculations relaxed for the same cut of that face. The lowest in the same cell and on the same k-mesh is taken, unless one on another mesh, or in a smaller cell that tiles this one, is clearly lower. Any with more paired anions is passed over. The table's slab is run as it stands, in this cell and on this k-mesh, and here it's 0.50 J/m² lower than the search's own. So the work of separation, the substrate's bare levels and the contact potential are that slab's. The bare film is the search's own, and may not be its lowest.", "check_against_measurements": {"summary": "The works were compared with published values for 30 pairs. The 6 pairs of solid elements, whose values rest on estimated surface energies, were 0.27 J/m² off (root mean square), but the 24 of a metal on a carbide, nitride or boride, mostly measured as liquid drops and then raised by 28% (the median by which the solid metals' calculated surface energies exceed their liquids' measured surface tensions), were 1.3 J/m² too high on average, and their differences hardly beat predicting none (1.15 against 1.26 J/m²). The work functions of 41 faces, nearly all of elements, were 0.31 eV off, and 0.11 eV too low on average. Works between other compounds, and the distance, are unchecked. About a fifth of the library was added after this comparison: most of its magnets, ordered alloys and semimetals, every crystal of over 24 atoms, and those with Pr, Nd or a noble gas.", "properties": {"work of separation": {"bar": "missed, with an error in a change of 1.18 J/m², against a bar of 0.45 and 1.44 for predicting no change", "least_change_taken_as_resolved": "1.45 J/m²"}, "contact potential": {"bar": "missed, with an error in a change of 0.41 eV, against a bar of 0.30 and 0.82 for predicting no change", "least_change_taken_as_resolved": "0.45 eV"}}}, "warnings": ["Nothing tests how far the two crystals would react in time, or whether this interface could be grown. Other faces, endings or oxygen contents can give very different values."], "caution": "Some of these results are doubtful; see the notes after them.", "substrate": {"formula": "Mo2N", "space_group": "I4_1/amd", "lattice_lengths_A": [4.255, 4.255, 7.913], "face": "(101)", "cells_in_the_ending": 1, "outer_planes_before_relaxing": "Mo, Mo at 0.8 Å, MoN at 1.8 Å, MoN at 2.8 Å", "on_the_relaxed_bare_face": "each element's outermost atom lies at a depth of 0.0 Å for N and 0.2 Å for Mo", "bare_work_function_eV": 3.8}, "film": {"formula": "Cu2SnTe3", "space_group": "Imm2", "lattice_lengths_A": [4.349, 12.919, 6.039], "face": "(010)", "cells_in_the_ending": 1, "outer_planes_before_relaxing": "CuTe, SnTe at 2.3 Å", "on_the_relaxed_bare_face": "each element's outermost atom lies at a depth of 0.0 Å for Te, 0.8 Å for Cu and 2.4 Å for Sn", "note": "The lattice lengths are the unstrained crystal's, and the bare levels the strained film's.", "bare_work_function_eV": 4.43}, "fit": "3 cells of Cu₂SnTe₃(010) on 4 of Mo₂N(101), with [100] along [010], in 76.5 Å² and 132 atoms; the film is strained by −0.8% and −2.2% in the plane and +1.3% along its normal", "values": {"work_of_separation_J_per_m2": 2.3, "shortest_distance_across_A": 2.53, "contact_potential_eV": 0.63}, "standard_errors": {}, "definitions": {"work_of_separation_J_per_m2": "The energy to part the interface into two relaxed slabs, with the film still strained.", "shortest_distance_across_A": "The shortest distance between an atom of the substrate and one of the film.", "contact_potential_eV": "The film's work function less the substrate's, on the bare faces that join."}, "search": ["the learned potential PET-MAD, with D3's dispersion, relaxed 48 placings of 3 pairs of endings, and has a work of separation of 2.87 J/m² for this one, against its own bare slabs", "Mo₂N ends, before relaxing and in one cell of its face, in Mo, Mo at 0.8 Å, MoN at 1.8 Å, MoN at 2.8 Å", "Cu₂SnTe₃ ends, before relaxing and in one cell of its face, in CuTe, SnTe at 2.3 Å"], "other_endings": ["with Mo₂N ending in MoN, Mo at 1.0 Å, Mo at 1.8 Å, MoN at 2.8 Å, the search's own cells rank 1.07 J/m² behind in the same DFT, and that pair was taken no further", "with Mo₂N ending in MoN, MoN at 1.0 Å, Mo at 2.0 Å, Mo at 2.8 Å, the search's own cells rank 1.37 J/m² behind in the same DFT, and that pair was taken no further"], "bonding": "shortest distance across 2.53 Å (Cu–Mo, the film's atom first); contacts within 1.17 times their covalent radii and 0.7 Å of both atoms' shortest: Cu–Mo 19.6 per nm² at 2.53–2.93 Å, Te–Mo 20.9 per nm² at 2.76–3.41 Å, Sn–Mo 2.6 per nm² at 2.95–3.19 Å", "structure": {"cell_A": [[4.255, 0.0, 0.0], [0.0, 17.97, 0.0], [0.0, 0.0, 40.32]], "symbols": "Mo N N Mo Mo Mo Mo N N Mo Mo Mo Mo N N Mo Mo Mo Mo N N Mo Mo Mo Mo N N Mo Mo Mo Mo N N Mo Mo Mo Mo N N Mo Mo Mo Mo N N Mo Mo Mo Mo N N Mo Mo Mo Mo N N Mo Mo Mo Mo N N Mo Mo Mo Mo N N Mo Mo Mo Mo N N Mo Mo Mo Mo N N Mo Mo Mo Mo N N Mo Mo Mo Mo N N Mo Mo Mo Te Cu Sn Te Cu Te Te Cu Sn Te Cu Te Te Cu Sn Te Cu Te Te Cu Sn Te Cu Te Te Cu Sn Te Cu Te Te Cu Sn Te Cu Te", "substrate_atoms": 96, "positions_from_the_learned_potential_A": [[4.25, 10.96, 7.29], [2.12, 10.96, 7.07], [4.25, 9.12, 7.94], [2.12, 9.2, 8.11], [2.13, 11.87, 8.94], [4.25, 10.27, 9.82], [4.25, 13.09, 10.75], [2.12, 12.93, 10.84], [4.25, 11.2, 11.72], [2.13, 11.09, 11.81], [4.26, 9.35, 12.74], [0.0, 12.29, 13.57], [2.13, 10.55, 14.51], [0.0, 10.45, 14.56], [0.0, 13.2, 15.5], [2.13, 13.11, 15.55], [0.01, 11.37, 16.48], [2.15, 9.87, 17.27], [2.13, 12.56, 18.17], [4.25, 12.51, 18.41], [2.16, 10.76, 19.24], [0.02, 10.56, 19.17], [0.01, 13.23, 20.35], [2.22, 11.82, 21.01], [2.12, 15.45, 7.29], [4.25, 15.45, 7.07], [2.12, 13.61, 7.94], [4.25, 13.69, 8.11], [0.0, 16.36, 8.94], [2.13, 14.76, 9.82], [2.13, 17.58, 10.75], [4.25, 17.42, 10.84], [2.12, 15.69, 11.72], [4.26, 15.58, 11.81], [2.13, 13.84, 12.74], [2.13, 16.79, 13.57], [0.0, 15.04, 14.51], [2.13, 14.95, 14.56], [2.13, 17.7, 15.5], [4.26, 17.6, 15.55], [2.14, 15.84, 16.46], [0.0, 14.27, 17.3], [4.23, 16.9, 18.3], [2.1, 17.03, 18.26], [4.25, 15.05, 19.31], [2.14, 15.15, 19.13], [2.11, 17.82, 20.18], [0.02, 16.18, 20.96], [4.25, 1.97, 7.29], [2.12, 1.97, 7.07], [4.25, 0.13, 7.94], [2.12, 0.21, 8.11], [2.13, 2.88, 8.94], [4.25, 1.28, 9.82], [4.25, 4.1, 10.75], [2.12, 3.95, 10.84], [4.25, 2.21, 11.72], [2.13, 2.11, 11.81], [4.26, 0.36, 12.74], [0.0, 3.31, 13.57], [2.13, 1.57, 14.51], [0.0, 1.47, 14.56], [0.0, 4.22, 15.5], [2.13, 4.12, 15.55], [4.24, 2.38, 16.48], [2.12, 0.86, 17.27], [2.1, 3.52, 18.19], [4.22, 3.5, 18.41], [2.11, 1.73, 19.25], [4.24, 1.56, 19.18], [4.21, 4.14, 20.35], [2.07, 2.64, 21.07], [2.12, 6.46, 7.29], [4.25, 6.47, 7.07], [2.12, 4.63, 7.94], [4.25, 4.71, 8.11], [0.0, 7.38, 8.94], [2.13, 5.77, 9.82], [2.13, 8.59, 10.75], [4.25, 8.44, 10.84], [2.12, 6.71, 11.72], [4.26, 6.6, 11.81], [2.13, 4.86, 12.74], [2.13, 7.8, 13.57], [0.0, 6.06, 14.51], [2.13, 5.96, 14.56], [2.13, 8.71, 15.5], [4.26, 8.61, 15.55], [2.1, 6.85, 16.46], [0.02, 5.28, 17.31], [0.04, 7.92, 18.37], [2.18, 8.05, 18.24], [4.2, 6.03, 19.34], [2.07, 6.2, 19.15], [2.11, 8.86, 20.12], [0.07, 7.06, 21.08], [1.57, 2.54, 33.25], [3.7, 7.43, 32.5], [1.58, 3.78, 30.8], [3.71, 5.65, 30.73], [3.7, 6.96, 28.53], [1.57, 2.34, 28.41], [3.9, 5.33, 26.53], [1.77, 4.01, 26.48], [4.13, 6.82, 24.12], [1.94, 2.73, 24.18], [4.21, 0.89, 21.61], [2.08, 5.24, 21.92], [1.57, 14.52, 33.25], [3.7, 1.44, 32.5], [1.58, 15.76, 30.8], [3.71, 17.63, 30.73], [3.7, 0.97, 28.53], [1.57, 14.32, 28.41], [3.59, 17.33, 26.54], [1.45, 15.93, 26.44], [4.06, 0.84, 24.17], [0.92, 14.28, 24.4], [2.02, 14.35, 21.75], [2.2, 16.79, 22.66], [1.57, 8.53, 33.25], [3.7, 13.42, 32.5], [1.58, 9.77, 30.8], [3.71, 11.64, 30.73], [3.7, 12.95, 28.53], [1.57, 8.33, 28.41], [3.52, 11.53, 26.43], [1.38, 10.3, 26.85], [3.02, 12.48, 23.65], [1.92, 8.59, 24.92], [2.26, 8.06, 22.51], [0.07, 9.81, 21.88]], "relaxed_positions_A": [[4.25, 10.96, 7.29], [2.12, 10.96, 7.07], [4.25, 9.12, 7.94], [2.12, 9.2, 8.11], [2.13, 11.87, 8.94], [4.25, 10.27, 9.82], [4.25, 13.09, 10.75], [2.12, 12.93, 10.84], [4.25, 11.2, 11.72], [2.13, 11.09, 11.81], [4.26, 9.35, 12.74], [0.0, 12.29, 13.57], [2.13, 10.55, 14.51], [0.0, 10.45, 14.56], [0.0, 13.2, 15.5], [2.13, 13.11, 15.55], [0.01, 11.37, 16.47], [2.14, 9.84, 17.29], [2.13, 12.56, 18.19], [4.25, 12.55, 18.35], [2.17, 10.79, 19.25], [0.03, 10.64, 19.2], [0.01, 13.28, 20.34], [2.2, 11.86, 21.02], [2.12, 15.45, 7.29], [4.25, 15.45, 7.07], [2.12, 13.61, 7.94], [4.25, 13.69, 8.11], [0.0, 16.36, 8.94], [2.13, 14.76, 9.82], [2.13, 17.58, 10.75], [4.25, 17.42, 10.84], [2.12, 15.69, 11.72], [4.26, 15.58, 11.81], [2.13, 13.84, 12.74], [2.13, 16.79, 13.57], [0.0, 15.04, 14.51], [2.13, 14.95, 14.56], [2.13, 17.7, 15.5], [4.26, 17.6, 15.55], [2.12, 15.85, 16.46], [-0.0, 14.32, 17.27], [4.23, 16.96, 18.32], [2.11, 17.03, 18.28], [4.24, 15.07, 19.25], [2.12, 15.13, 19.16], [2.08, 17.82, 20.17], [-0.01, 16.13, 20.95], [4.25, 1.97, 7.29], [2.12, 1.97, 7.07], [4.25, 0.13, 7.94], [2.12, 0.21, 8.11], [2.13, 2.88, 8.94], [4.25, 1.28, 9.82], [4.25, 4.1, 10.75], [2.12, 3.95, 10.84], [4.25, 2.21, 11.72], [2.13, 2.11, 11.81], [4.26, 0.36, 12.74], [0.0, 3.31, 13.57], [2.13, 1.57, 14.51], [0.0, 1.47, 14.56], [0.0, 4.22, 15.5], [2.13, 4.12, 15.55], [4.24, 2.38, 16.48], [2.12, 0.86, 17.27], [2.12, 3.57, 18.26], [4.25, 3.47, 18.38], [2.1, 1.73, 19.22], [4.23, 1.58, 19.32], [4.23, 4.2, 20.29], [2.09, 2.6, 21.03], [2.12, 6.46, 7.29], [4.25, 6.47, 7.07], [2.12, 4.63, 7.94], [4.25, 4.71, 8.11], [0.0, 7.38, 8.94], [2.13, 5.77, 9.82], [2.13, 8.59, 10.75], [4.25, 8.44, 10.84], [2.12, 6.71, 11.72], [4.26, 6.6, 11.81], [2.13, 4.86, 12.74], [2.13, 7.8, 13.57], [0.0, 6.06, 14.51], [2.13, 5.96, 14.56], [2.13, 8.71, 15.5], [4.26, 8.61, 15.55], [2.13, 6.85, 16.48], [0.01, 5.27, 17.32], [0.01, 7.96, 18.39], [2.15, 8.04, 18.27], [4.26, 6.07, 19.3], [2.14, 6.24, 19.26], [2.15, 8.91, 20.13], [0.07, 7.02, 21.08], [1.6, 2.58, 33.41], [3.73, 7.47, 32.66], [1.61, 3.82, 30.96], [3.74, 5.69, 30.88], [3.73, 7.01, 28.69], [1.6, 2.38, 28.57], [3.92, 5.41, 26.69], [1.79, 4.09, 26.7], [4.12, 6.9, 24.26], [1.84, 2.85, 24.43], [4.2, 0.79, 21.72], [2.11, 5.22, 21.94], [1.6, 14.56, 33.41], [3.73, 1.48, 32.66], [1.61, 15.8, 30.96], [3.74, 17.67, 30.88], [3.73, 1.02, 28.69], [1.6, 14.36, 28.57], [3.62, 17.42, 26.65], [1.48, 16.02, 26.63], [3.96, 0.96, 24.27], [0.93, 14.26, 24.75], [2.06, 14.33, 21.72], [2.13, 16.7, 22.7], [1.6, 8.57, 33.41], [3.73, 13.46, 32.66], [1.61, 9.81, 30.96], [3.74, 11.68, 30.88], [3.73, 13.0, 28.69], [1.6, 8.37, 28.57], [3.59, 11.55, 26.57], [1.45, 10.32, 26.99], [2.99, 12.59, 23.76], [1.94, 8.72, 24.97], [2.24, 8.01, 22.53], [0.06, 9.83, 21.89]], "largest_force_eV_per_A": 0.079}, "notes_on_the_results": {"warnings": ["Cu₂SnTe₃ has few states at its Fermi level, which its faces, strain or doping can therefore move, and it's calculated without spin–orbit coupling.", "The joined cell has rearranged, moving an atom of Cu in Cu₂SnTe₃ by 3.6 Å, and another search could end elsewhere.", "The crystals have begun to react or mix, and the values include that. These atoms have lost at least half of their shortest bonds to their own crystal, and are bonded to the other: 1 Te of Cu₂SnTe₃ (from Sn to Mo).", "Alone, the slab of Mo₂N has rearranged, moving an atom of N by 2.4 Å. Its bare levels are that slab's, and the work is measured against it.", "The method joins the film to the table's slab again only where under 0.5 J/m² of work is left, so this joined cell is the search's own, and may not be the lowest. A lower one would have a higher work, and could have another line-up and dipole.", "The comparison with measurements had each search's own bare slabs and joined cell, so it doesn't test a work that is found this way."]}, "run_times": ["structure search with the learned potential PET-MAD and D3 (132 atoms): 428 s on 16 vCPUs (AMD EPYC).", "r²SCAN+rVV10 relaxation of a slab in our DFT code, 7 runs (36 to 132 atoms): 48 to 1,507 s each on 16 vCPUs (AMD EPYC, Intel Xeon).", "r²SCAN+rVV10 single point of a slab in our DFT code, 6 runs (96 to 132 atoms): 68 to 542 s each on 60 vCPUs (Intel Xeon).", "r²SCAN+rVV10 single point of a slab in our DFT code (36 atoms): 146 s on 16 vCPUs (Intel Xeon).", "r²SCAN+rVV10 single point of the table's slab in our DFT code (96 atoms): 102 s on 60 vCPUs (Intel Xeon)."]}